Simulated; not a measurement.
{"formula": "MgPdSi", "space_group": "P2_1/c", "property": "surface energy and work function", "of": {"face": "(0 0 1)", "terminations": ["half a plane of Pd, with Mg at 0.57 Å beneath it as cut", "half a plane of Pd, with Pd at 0.66 Å beneath it as cut"]}, "method": {"name": "r²SCAN on a slab", "program": "dft", "known_error": "In our r²SCAN tests, work functions were 0.2 eV too low on average and up to 0.7 (37 faces of 16 crystals), and five elements' mean surface energies within 21% of measurement; compounds' are untested."}, "notes": ["The surface stress is rough: in our test on one face of a metal, it went from 0.8 to 1.9 N/m with the mesh and the thickness.", "The cut leaves half of one plane on each side, and a face that ends in a whole plane can have very different values.", "The cut breaks 20.6 Mg–Pd (2.89 to 3.09 Å), 13.7 Mg–Si (2.86 to 2.94 Å), 8.6 Pd–Si (2.35 to 2.43 Å) and 1.7 Pd–Pd (2.93 Å) bonds per nm², for the two new faces together.", "The slab's two sides differ, so its energy and stress are their means, and any pair of numbers is in the order of the terminations.", "The slab is bare and stoichiometric. A learned potential (PET-OMat) chose its cut and starting positions, from which r²SCAN relaxed it, with its middle held. A reconstruction may have been missed, and no other thickness was tried."], "caution": "Some of these results are doubtful; see the notes after them.", "structure": {"cell": {"a": 5.57, "b": 5.237, "c": 7.414, "beta": 114.52}, "sites": [["Mg", "4e", 0.2052, 0.1156, 0.3838], ["Pd", "4e", 0.3882, 0.6055, 0.299], ["Si", "4e", 0.1926, 0.6135, 0.5294]], "relaxed_in": "r²SCAN", "starting_structure": "a guess, made by putting other elements into another crystal's structure, and relaxing or resizing it with learned potentials", "slab": {"atoms": 48, "thickness_A": 13.5, "surface_cell": {"a": 5.57, "b": 10.47, "gamma": 90.0}}}, "values": {"mean_surface_energy_J_per_m2": 1.39, "work_function_eV": [3.98, 4.24], "mean_tensile_surface_stress_averaged_over_directions_N_per_m": 1.3, "outer_atoms_move_out_from_slab_middle_A": [{"Pd": -0.18}, {"Pd": -0.81}]}, "ground_state": {"method": "r²SCAN", "program": "dft", "energy_above_hull_meV_per_atom": 17, "magnetic_order": "none"}, "notes_on_the_results": {"notes": ["Relaxing forms new Pd–Si bonds of 2.40 Å in place of severed ones.", "It moves Pd atoms by up to 1.4 Å, so the values are of a face that has rearranged, and may no longer end as it was cut.", "Another cut of this face gives 1.37 J/m², as the mean of its two sides.", "Another cut of this face gives 1.44 J/m²."]}, "run_times": {"this_property": ["The learned potential PET-OMat, first guess at the structure, which DFT may not use (12 atoms): 11 s on 4 vCPUs (AMD EPYC).", "The learned potential PET-OMat, screening and relaxations of candidate slabs, 3 runs (at most 112 atoms): from 70 s (1 face) to 6.9 min (16 faces) on 16 vCPUs (AMD EPYC), summing to 9.3 min.", "r²SCAN relaxation in a fixed cell, 6 runs (cell with vacuum): from 25 s (36 atoms, 35 k-points, 4 steps) to 1.9 min (48 atoms, 28 k-points, 4 steps) on 16 vCPUs, summing to 7.0 min.", "r²SCAN single point, 10 runs: from 35 s (24 atoms, 600 k-points) to 3.1 min (48 atoms, 60 k-points, cell with vacuum) on 16 vCPUs, summing to 12 min.", "Together these used 7.5 vCPU-hours.", "These runs were for 6 cuts of its faces together."]}}